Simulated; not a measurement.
{"formula": "Zr2AuIn", "space_group": "I4/mmm", "property": "electric field gradients and quadrupole couplings", "method": {"name": "r²SCAN", "program": "dft", "known_error": "These runs use the DFT code's usual PAW data, as the ground state did."}, "notes": ["The gradients are for atoms at rest. Vzz is the tensor's principal value of largest size. A coupling is the size of eQVzz/h, for the isotope's tabulated quadrupole moment Q (Stone, IAEA, INDC(NDS)-0833, 2021).", "Spin–orbit coupling is left out, which can move the gradients at and beside Au and In. In our tests it moved some heavy elements' by next to nothing, and Bi's in Bi₂Se₃ by over half.", "The gradients are those of the magnetic state, whose order, uneven filling of the orbitals or slight distortion can give a site a gradient or an asymmetry that the structure's symmetry forbids. Where it makes a site's atoms differ, the largest is given. An NQR line leaves out the hyperfine field of that order, which would split it."], "caution": "Some of these results are doubtful; see the notes after them.", "structure": {"cell": {"a": 4.375, "c": 8.621}, "sites": [["Zr", "4d", 0, 0.5, 0.25], ["Au", "2a", 0, 0, 0], ["In", "2b", 0, 0, 0.5]], "relaxed_in": "r²SCAN", "starting_structure": "a calculated one from the Alexandria database"}, "values": {"sites": {"Zr": {"Vzz_1e21_V_per_m2": 2.76, "asymmetry": 0.05, "isotope": "91Zr", "quadrupole_coupling_size_MHz": 11.8, "highest_NQR_line_MHz": 3.53}, "Au": {"Vzz_1e21_V_per_m2": -16.9, "asymmetry": 0.0, "Vzz_axis": "along c", "isotope": "197Au", "quadrupole_coupling_size_MHz": 223, "highest_NQR_line_MHz": 112}, "In": {"Vzz_1e21_V_per_m2": -16.4, "asymmetry": 0.0, "isotope": "115In", "quadrupole_coupling_size_MHz": 306, "highest_NQR_line_MHz": 51.0}}}, "ground_state": {"method": "r²SCAN", "program": "dft", "energy_above_hull_meV_per_atom": 43, "magnetic_order": "antiferromagnetic"}, "notes_on_the_results": {"notes": ["By Löwdin's projections in the DFT code, Au's d orbitals hold 9.53 electrons, and dxy + dx²−y² − (dxz + dyz)/2 − dz² is +0.04, with z along the axis of Vzz. These counts move charge from anions to cations, so they compare only between sites with like neighbours, and to about 0.03 electron. A positive imbalance makes Vzz more positive, but uneven p orbitals, which aren't counted, often outweigh it.", "The gradient at Au is less sure than the known error says. Those of linear gold(I) were 11 to 38% too small, and those of square-planar gold(III) up to 1.9 mm/s off, most of all where the measured one is near zero.", "At Zr and In, a coarser mesh of k-points may change the gradient by up to a quarter, or by 0.04 × 10²¹ V/m² where it is small.", "The remaining notes are on the crystal's structure and ground state.", "Another structure of this formula, one from Alexandria in space group P4/mmm, lies 18 meV per atom below the crystal.", "Only some starts reach its moments, and DFT often gives such a metal moments that the real one lacks, so this one's may not be real.", "In its magnetic order, a distortion shifts atoms by up to 0.01 Å, which is averaged out in the structure that is given."]}, "run_times": {"this_property": ["r²SCAN single point with electric field gradients (8 atoms, 2,700 k-points, spin-polarised): 5.3 min on 16 vCPUs (Intel Xeon).", "r²SCAN single point with electric field gradients on a coarser k-mesh as a check (8 atoms, 1,152 k-points, spin-polarised): 1.8 min on 16 vCPUs (Intel Xeon).", "r²SCAN single point (8 atoms, 1,600 k-points, spin-polarised): 68 s on 16 vCPUs (AMD EPYC).", "Together these used 2.2 vCPU-hours."]}}